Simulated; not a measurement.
{"formula": "Ni3Ga7", "space_group": "Im-3m", "property": "plasma frequency and Fermi velocity", "method": {"name": "r²SCAN", "program": "The DFT code and BoltzTraP2 26.3.1", "known_error": "In our tests on 28 metals, its plasma frequencies missed the measured ones by 13% in the median and were mostly too high, most of all in the magnets Fe and FeSn, at 1.7 and 2.6 times the measured."}, "notes": ["BoltzTraP2 interpolated the bands from 455 irreducible k-points. The sums over the Fermi surface are at 300 K, without spin–orbit coupling. The plasma frequency is Drude's, unscreened. All electrons are taken to have one mean free path λ, which isn't calculated. Correlations that make electrons heavier are left out.", "The remaining notes are on the crystal's structure and ground state.", "A real form can lie above another if it is made at high pressure or temperature. DFT can also misrank two forms, as r²SCAN puts rutile above anatase, and hcp Co above bcc."], "caution": "The crystal's structure or ground state is in some doubt; see the notes after the results.", "structure": {"cell": {"a": 8.364}, "sites": [["Ni", "12e", 0.3505, 0, 0], ["Ga", "12d", 0.25, 0, 0.5], ["Ga", "16f", 0.1609, 0.1609, 0.1609]], "relaxed_in": "r²SCAN", "starting_structure": "a calculated one from the Materials Project"}, "values": {"plasma_frequency_eV": 4.9, "rms_fermi_velocity_1e5_m_per_s": 8.18, "resistivity_times_mean_free_path_1e-16_ohm_m2": 17.3}, "ground_state": {"method": "r²SCAN", "program": "dft", "energy_above_hull_meV_per_atom": 30, "magnetic_order": "none"}, "notes_on_the_results": {"notes": ["On their own k-mesh, these sums have 0.20 states per eV and atom at the Fermi level.", "The remaining notes are on the crystal's structure and ground state.", "The crystal lies 30 meV per atom above another structure of this formula, one from our own calculations in space group R-3m."]}, "run_times": {"this_property": ["r²SCAN single point with band energies (20 atoms, 6×6×6 k-mesh, bands at 20 k-points): 20 s on 4 vCPUs (AMD EPYC).", "r²SCAN single point with band energies, 8 runs (20 atoms, 6×6×6 k-mesh): from 10 s (bands at 35 k-points) to 55 s (bands at 455 k-points) on 16 vCPUs (AMD EPYC), summing to 4.1 min.", "BoltzTraP2, band interpolation and Boltzmann transport, 5 runs (20 atoms, 6 bands): from 6 s (20 irreducible k-points) to 10 s (455 irreducible k-points) on 4 vCPUs (AMD EPYC), summing to 38 s.", "Together these used 70 vCPU-minutes."]}}